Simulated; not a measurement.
{"formula": "Mn2Pd3", "space_group": "I4/mmm", "property": "relaxed structure and formation energy", "method": {"name": "r²SCAN", "program": "our DFT code", "known_error": "On magnetic metals in our tests, it missed measured formation enthalpies by 0.08 eV per atom and volumes by 2% on average. Its competing phases and elements may have used one too. Put on one zero, their energies agreed within 0.13 meV per atom in nine of ten, but about one magnetic run in fifty ended in another state."}, "notes": ["A learned potential took the relaxation's first steps, and DFT finished it. No distortion of lower symmetry was looked for, except any that an order of spins or orbitals brings, so the crystal may be unstable against one.", "The hull is built from a list of measured and predicted phases of these elements, in the same method. Most of those were relaxed by a learned potential and then loosely by DFT, which in a few left the potential's cell as it was.", "In our tests the cohesive energies of 22 transition metals missed by 0.4 eV per atom on average, and a compound carries its elements' errors in proportion.", "The states at the Fermi level are averaged over about 0.1 eV.", "A label such as Pd1 counts that element's sites, in the structure's order.", "Our list of phases has no other structure of this formula, so none was compared.", "r²SCAN can give a metal moments that are too large, or that the real one lacks, and can choose the wrong order.", "r²SCAN's large moments on Mn made several metals' volumes over 5% too large in our tests."], "structure": {"cell": {"a": 2.85, "c": 18.179}, "sites": [["Mn", "4e", 0, 0, 0.3997], ["Pd", "2a", 0, 0, 0], ["Pd", "4e", 0, 0, 0.1953]], "relaxed_in": "r²SCAN", "before_relaxation": {"source": "a calculated one from the Alexandria database", "space_group": "I4/mmm", "cell": {"a": 3.031, "c": 16.599}, "sites": [["Mn", "4e", 0, 0, 0.4], ["Pd", "2a", 0, 0, 0], ["Pd", "4e", 0, 0, 0.1932]]}}, "values": {"formation_energy_eV_per_atom": -0.479, "energy_above_hull_meV_per_atom": 18, "cohesive_energy_eV_per_atom": 4.23, "band_gap_eV": 0.0, "states_at_fermi_level_per_eV_per_atom": 0.28, "unenhanced_sommerfeld_coefficient_mJ_per_K2_per_mol_of_atoms": 0.65, "density_g_per_cm3": 9.65, "volume_Å3_per_atom": 14.76, "magnetic_order": "antiferromagnetic", "kind_of_order_is_decided_in_this_method": true, "net_moment_μB_per_formula_unit": 0.0, "dimensions_of_bonding": 3, "is_polar": false, "nearest_neighbours_Å": {"Mn–Pd": 2.65}, "neighbours": {"Mn": "8 Pd (4 at 2.65 and 4 at 2.72 Å) and 4 Mn at 2.85 Å [cuboctahedron]", "Pd1": "8 Mn at 2.72 Å and 4 Pd at 2.85 Å [cuboctahedron]", "Pd2": "4 Mn at 2.65 Å and 8 Pd (4 at 2.83 and 4 at 2.85 Å) [cuboctahedron]"}, "lowest_mixture_of_other_formulas": [{"formula": "Mn7Pd9", "space_group": "I4/mmm", "share_of_atoms": 0.64, "formation_energy_eV_per_atom": -0.521, "structure_is_from": "the Materials Project"}, {"formula": "MnPd2", "space_group": "Pnma", "share_of_atoms": 0.36, "formation_energy_eV_per_atom": -0.454, "structure_is_from": "the Materials Project"}], "energy_above_that_mixture_meV_per_atom": 18}, "repeats": [{"of": "relaxation and ground state", "report": ["VASP relaxed Mn₂Pd₃ again in r²SCAN, from our DFT code's structure but with its own starting spins, with VASP's own PAW files and energies of the elements. Our DFT code's values are in brackets.", "It has space group I4/mmm, with a = 2.855 Å (2.850 Å), c = 18.156 Å (18.179 Å).", "Formation energy: −0.481 eV per atom (−0.479).", "Volume: 14.80 Å³ per atom (14.76).", "Gap: 0.00 eV (0.00).", "Net moment: 0.00 μB per formula unit (0.00).", "Largest site moment: 4.09 μB (4.08).", "Magnetism: antiferromagnetic, with no net moment. Spins are opposed in all of the Mn–Mn pairs at 2.86 Å and in none at 3.64 Å. The spins form alternating (110) layers, 2.0 Å apart. The moments within atomic spheres, whose radii are about 0.4 of each atom's shortest bond and so grow with it, are Mn ±4.09 μB.", "This is the lowest state found from 16 collinear starts. On one structure close to the final one, rougher runs with fewer k-points give the states these energies in meV per Mn, by the share of Mn–Mn pairs that are opposed: this order (all at 2.86 Å, none at 3.64 Å and half at 5.80 Å), −190; all at 2.86 Å, all at 3.64 Å and half at 5.80 Å, −122; half at 2.86 Å, all at 3.64 Å and half at 5.80 Å, −27; none at 2.86 Å, none at 3.64 Å and all at 5.80 Å, −3.6; parallel, 0. With each relaxed and with the full k-points, this state lies 147 meV per Mn below parallel spins. The list leaves out further states, from +1.5 up."], "run_times": {"this_calculation": ["The learned potential PET-OMat, finite-difference Hessian to precondition DFT's relaxation, 8 runs: from 7 s to 10 s (both of those: 10 atoms) on 4 vCPUs, summing to 71 s."]}}], "notes_on_the_results": {"notes": ["The formation energy is relative to antiferromagnetic δ-Mn (lower in r²SCAN than its usual form) and fcc Pd (ferromagnetic in r²SCAN, unlike the real metal; the moments lower it by about 10 meV per atom)."]}, "run_times": {"relaxation_and_ground_state": ["The learned potential PET-OMat, first guess at the structure, which DFT may not use (5 atoms): 6 s on 4 vCPUs (Intel Xeon).", "Our DFT code, r²SCAN single point, 23 runs (spin-polarised): from 5 s (5 atoms, 675 k-points, light settings) to 64 s (10 atoms, 576 k-points) on 4 vCPUs, summing to 6.0 min.", "Our DFT code, r²SCAN single point, 8 runs (10 atoms, 400 k-points, spin-polarised, light settings): 6 to 15 s each on 16 vCPUs, summing to 92 s.", "Our DFT code, r²SCAN single point, 2 runs (spin-polarised, light settings): 3 s (10 atoms, 400 k-points) and 3 s (20 atoms, 288 k-points) on one H100 GPU.", "Our DFT code, r²SCAN relaxation, 3 runs (spin-polarised): from 6 s (5 atoms, 576 k-points, 5 steps) to 18 s (10 atoms, 270 k-points, 9 steps) on 16 vCPUs (AMD EPYC), summing to 35 s.", "Our DFT code, r²SCAN relaxation, 5 runs (10 atoms, spin-polarised): from 15 s (270 k-points, 4 steps) to 4.0 min (280 k-points, 8 steps) on 4 vCPUs, summing to 6.4 min.", "Our DFT code, r²SCAN single point (5 atoms, 675 k-points, spin-polarised, light settings): 10 s on 4 vCPUs (AMD EPYC).", "Our DFT code, r²SCAN single point with band energies (10 atoms, 576 k-points, bands at 270 k-points, spin-polarised): 98 s on 4 vCPUs (Intel Xeon 6975P-C).", "Together these used 91 vCPU-minutes and 6 s of an H100."]}}